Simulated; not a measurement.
{"formula": "Cs2NaZrOF5", "space_group": "I4mm", "property": "effective masses", "method": {"name": "r²SCAN without spin–orbit coupling or phonons, as the bare bands' conductivity masses, averaged over each edge's carriers at 300 K", "program": "The DFT code and BoltzTraP2 26.3.1"}, "notes": ["A carrier's mass is the harmonic mean over directions.", "The distance to the next band is the least at one k-point, among the states within 0.1 eV of the edge.", "A density-of-states mass gives the effective density of states at 300 K, and can lie under the conductivity mass where a band isn't parabolic.", "Values are capped at 50 mₑ. A heavier mass is only rough, and the interpolation's noise can make it far too light.", "The remaining notes are on the crystal's structure and ground state.", "The gap of a halide in r²SCAN is typically 25 to 35% too narrow, by our tests."], "caution": "Some of these results are doubtful; see the notes after them.", "structure": {"cell": {"a": 6.322, "c": 8.952}, "sites": [["Cs", "4b", 0, 0.5, 0], ["Na", "2a", 0, 0, 0.2394], ["Zr", "2a", 0, 0, 0.7654], ["O", "2a", 0, 0, 0.9729], ["F", "2a", 0, 0, 0.5163], ["F", "8c", 0.2319, 0.2319, 0.7432]], "relaxed_in": "r²SCAN", "starting_structure": "a calculated one from the Alexandria database"}, "values": {"electron_mass_mₑ": 10, "electron_masses_by_direction_mₑ": {"in the ab plane": 8.6, "along c": 18}, "electron_density_of_states_mass_mₑ": 8.0, "effective_density_of_conduction_states_at_300_K_per_cm3": 5.7e+20, "conduction_bottom_at": "Γ", "distance_to_the_next_conduction_band_eV": 0.76, "hole_mass_mₑ": 3.4, "hole_masses_by_direction_mₑ": {"in the ab plane": 2.2, "along c": "over 50"}, "hole_density_of_states_mass_mₑ": 23, "effective_density_of_valence_states_at_300_K_per_cm3": 2.8e+21, "valence_top_at": "Γ", "distance_to_the_next_valence_band_eV": 0.0}, "ground_state": {"method": "r²SCAN", "program": "dft", "energy_above_hull_meV_per_atom": 11, "magnetic_order": "none"}, "notes_on_the_results": {"notes": ["Holes, whose edge lies at Γ: 2.25 mₑ in the ab plane and over 1000 along c, with a harmonic mean of 3.37. Their density-of-states mass, with all bands and valleys, is 22.9 mₑ. Two bands meet at the edge, to within 5 meV."], "on_the_method": {"known_error": "We have no test on bands as narrow as its electrons' and holes', whose masses depend strongly on the functional, and whose real carriers often hop as small polarons."}}, "run_times": {"this_property": ["r²SCAN single point with band energies, 3 runs (10 atoms, 75 k-points): from 15 s (bands at 1 k-point) to 25 s (bands at 70 k-points) on 4 vCPUs (Intel Xeon), summing to 64 s.", "r²SCAN single point with band energies, 4 runs (10 atoms, 75 k-points): from 13 s to 25 s (both of those: bands at 320 k-points) on 16 vCPUs, summing to 80 s.", "BoltzTraP2, band interpolation and Boltzmann transport (10 atoms, 4 bands, 556 irreducible k-points): 18 s on 4 vCPUs (AMD EPYC).", "Together these used 27 vCPU-minutes."]}}